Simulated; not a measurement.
{"formula": "CaV3O7", "space_group": "Pnma", "property": "infrared spectrum", "method": {"name": "PBEsol+U (U = 2.4 eV on V), from the harmonic vibrations at Γ and the Born charges", "program": "dft", "known_error": "In our tests of r²SCAN on 200 measured infrared and Raman lines of 41 crystals, half of the frequencies were within 1.6% and nine in ten within 7%, soft ones worst, but no intensity was compared with a measurement; none of those tests was in PBEsol+U."}, "notes": ["By symmetry, the optical modes are 18Ag + 15B1g + 18B2g + 15B3g, seen in Raman spectra alone; 17B1u + 14B2u + 17B3u, seen in infrared spectra alone; and 15Au, seen in neither.", "The lines are at their harmonic, transverse frequencies. Stability away from Γ wasn't calculated. Only some are described one by one, mostly the strongest. Intensities are areas, averaged over directions and for a mole of the formula as it's written. A relative one has the largest as 100, and is null where symmetry forbids the line. Brackets give the direction of the field that is absorbed. Only the main shares of the kinetic energy are given. A line with no motion named may still stretch bonds.", "The remaining notes are on the crystal's structure and ground state.", "r²SCAN+U can choose the wrong magnetic order, or give one to a crystal that really has none.", "A U can give moments to a compound with one d electron that really has none, as it does the metal SrVO₃, and VO₂, whose ions really pair."], "caution": "The crystal's structure or ground state is in some doubt; see the notes after the results.", "values": {"infrared_active_lines": 48, "strongest_line_cm-1": 546, "its_intensity_km_per_mol": 2196, "total_intensity_km_per_mol": 7418, "highest_polar_longitudinal_frequency_cm-1": 1059, "lines": [{"frequency_cm-1": 57, "symmetry": "Ag", "relative_intensity": null, "raman_active": true, "kinetic_energy": "V 56%, O 36%"}, {"frequency_cm-1": 380, "symmetry": "B2u (∥ b)", "relative_intensity": 9, "raman_active": false, "kinetic_energy": "O 50%, V 48%"}, {"frequency_cm-1": 472, "symmetry": "B2u (∥ b)", "relative_intensity": 16, "raman_active": false, "kinetic_energy": "O 53%, V 46%"}, {"frequency_cm-1": 492, "symmetry": "B3u (∥ a)", "relative_intensity": 9, "raman_active": false, "kinetic_energy": "O 76%, V 24%"}, {"frequency_cm-1": 534, "symmetry": "B2u (∥ b)", "relative_intensity": 8, "raman_active": false, "kinetic_energy": "O 81%, V 19%"}, {"frequency_cm-1": 546, "symmetry": "B1u (∥ c)", "relative_intensity": 100, "raman_active": false, "kinetic_energy": "O 70%, V 30%"}, {"frequency_cm-1": 551, "symmetry": "B2u (∥ b)", "relative_intensity": 63, "raman_active": false, "kinetic_energy": "O 61%, V 39%"}, {"frequency_cm-1": 955, "symmetry": "B2u (∥ b)", "relative_intensity": 15, "raman_active": false, "kinetic_energy": "O 76%, V 24%", "motion": "stretches V–O"}, {"frequency_cm-1": 984, "symmetry": "B3u (∥ a)", "relative_intensity": 66, "raman_active": false, "kinetic_energy": "O 76%, V 24%", "motion": "stretches V–O"}, {"frequency_cm-1": 1054, "symmetry": "B1u (∥ c)", "relative_intensity": 0, "raman_active": false, "kinetic_energy": "O 76%, V 24%", "motion": "stretches V–O"}], "all_absorbing_lines_cm-1": [96, 109, 142, 146, 154, 163, 178, 183, 185, 188, 195, 199, 215, 222, 229, 262, 274, 278, 286, 290, 300, 314, 318, 324, 380, 382, 395, 424, 436, 440, 472, 487, 492, 510, 534, 546, 551, 575, 579, 645, 648, 674, 699, 946, 947, 955, 984, 1054], "their_relative_intensities": [0, 0, 0, 0, 1, 0, 0, 3, 0, 7, 0, 2, 5, 3, 0, 1, 0, 6, 4, 0, 0, 0, 0, 0, 9, 0, 0, 0, 0, 0, 16, 2, 9, 1, 8, 100, 63, 2, 0, 6, 0, 0, 2, 5, 1, 15, 66, 0]}, "structure": {"cell": {"a": 10.5, "b": 10.348, "c": 5.275}, "sites": [["Ca", "4c", 0.0819, 0.25, 0.1941], ["V", "4c", 0.2897, 0.25, 0.7034], ["V", "8d", 0.1863, 0.5213, 0.7123], ["O", "4c", 0.4439, 0.25, 0.6878], ["O", "8d", 0.0397, 0.5677, 0.7307], ["O", "8d", 0.2202, 0.1198, 0.4707], ["O", "8d", 0.2263, 0.1201, 0.9463]], "relaxed_in": "r²SCAN+U (U = 1 eV on V)", "starting_structure": "a measured one from the Crystallography Open Database"}, "ground_state": {"method": "r²SCAN+U", "program": "dft", "energy_above_hull_meV_per_atom": 0, "magnetic_order": "antiferromagnetic", "kind_of_order_is_decided_in_this_method": false}, "notes_on_the_results": {"notes": ["Perturbation theory here doesn't take r²SCAN+U with spin, so the crystal was relaxed again in PBEsol+U, with a U of 2.4 eV on V. These results are for that crystal, and the structure that is given is the one from which it began. The new cell is 0.1% larger, and its gap on the k-mesh is 2.27 eV.", "The Born charges, as means over directions and each element's atoms, are 2.81 for Ca, 3.18 for V and −1.77 for O.", "The remaining notes are on the crystal's structure and ground state.", "The magnetic order is undecided, since the lowest states are too close to rank with confidence."]}, "run_times": {"this_property": ["PBEsol+U single point, 3 runs (44 atoms, spin-polarised): from 16 s (20 k-points) to 78 s (72 k-points) on 16 vCPUs, summing to 1.9 min.", "PBEsol+U search for the lowest filling of the orbitals (44 atoms, 4 k-points, spin-polarised, light settings): 23 s on 4 vCPUs (Intel Xeon 6975P-C).", "PBEsol+U relaxation (44 atoms, 20 k-points, spin-polarised, 7 steps): 1.7 min on 16 vCPUs (AMD EPYC).", "PBEsol+U single point with band energies, 2 runs (44 atoms, 72 k-points, spin-polarised): 94 s (bands at 69 k-points) and 2.5 min (bands at 36 k-points) on 16 vCPUs.", "PBEsol+U DFPT Γ-point phonons, permittivity and Born charges with their ground state (44 atoms, 45 k-points, 96-point k-mesh for the field's response in a reduced basis, spin-polarised): 2.2 h on 32 vCPUs (Intel Xeon).", "Together these used 73 vCPU-hours."]}}